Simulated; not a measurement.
{"formula": "Y2MgCu3Ga4", "space_group": "P-4m2", "property": "relaxed structure and formation energy", "method": {"name": "r²SCAN", "program": "dft", "known_error": "On alloys and other crystals with few anions or none in our tests, it missed measured formation enthalpies by 0.05 eV per atom and volumes by 1.5% on average. Its competing phases and elements may have used any of our builds. Put on one zero, their energies agreed within 0.13 meV per atom in nine of ten, but about one magnetic run in fifty ended in another state."}, "notes": ["A learned potential took the relaxation's first steps, and DFT finished it. No distortion of lower symmetry was looked for, except any that an order of spins or orbitals brings, so the crystal may be unstable against one.", "The hull is built from a list of measured and predicted phases of these elements, in the same method. Most of those were relaxed by a learned potential and then loosely by DFT, which in a few left the potential's cell as it was.", "In our tests the cohesive energies of 22 transition metals missed by 0.4 eV per atom on average, and a compound carries its elements' errors in proportion.", "The states at the Fermi level are averaged over about 0.1 eV.", "A label such as Cu1 counts that element's sites, in the structure's order.", "The formation energy is relative to hcp Y (ferromagnetic in r²SCAN, unlike the real metal; the moments lower that metal by about 40 meV per Y atom), hcp Mg, fcc Cu and α-Ga.", "Our list of phases has no other structure of this formula, so none was compared."], "structure": {"cell": {"a": 4.061, "c": 10.742}, "sites": [["Y", "2g", 0, 0.5, 0.2644], ["Mg", "1a", 0, 0, 0], ["Cu", "1b", 0.5, 0.5, 0], ["Cu", "2g", 0, 0.5, 0.6282], ["Ga", "1c", 0.5, 0.5, 0.5], ["Ga", "1d", 0, 0, 0.5], ["Ga", "2g", 0, 0.5, 0.8475]], "relaxed_in": "r²SCAN", "before_relaxation": {"source": "a calculated one from the Alexandria database", "space_group": "P-4m2", "cell": {"a": 4.082, "c": 10.937}, "sites": [["Y", "2g", 0, 0.5, 0.2667], ["Mg", "1a", 0, 0, 0], ["Cu", "1b", 0.5, 0.5, 0], ["Cu", "2g", 0, 0.5, 0.6284], ["Ga", "1c", 0.5, 0.5, 0.5], ["Ga", "1d", 0, 0, 0.5], ["Ga", "2g", 0, 0.5, 0.8455]]}}, "values": {"formation_energy_eV_per_atom": -0.464, "energy_above_hull_meV_per_atom": 49, "cohesive_energy_eV_per_atom": 3.76, "band_gap_eV": 0.0, "states_at_fermi_level_per_eV_per_atom": 0.45, "unenhanced_sommerfeld_coefficient_mJ_per_K2_per_mol_of_atoms": 1.06, "density_g_per_cm3": 6.3, "volume_Å3_per_atom": 17.72, "magnetic_order": "none", "dimensions_of_bonding": 3, "is_polar": false, "nearest_neighbours_Å": {"Cu–Ga": 2.36, "Mg–Ga": 2.61, "Y–Cu": 3.09}, "neighbours": {"Y": "6 Cu (4 at 3.09 and 2 at 3.49 Å), 8 Ga (4 at 3.11 and 4 at 3.24 Å) and 2 Mg at 3.49 Å", "Mg": "4 Ga at 2.61 Å, 4 Cu at 2.87 Å and 4 Y at 3.49 Å [distorted cuboctahedron]", "Cu1": "4 Ga at 2.61 Å, 4 Mg at 2.87 Å and 4 Y at 3.49 Å [distorted cuboctahedron]", "Cu2": "5 Ga (1 at 2.36 and 4 at 2.45 Å) and 4 Y at 3.09 Å", "Ga1 and Ga2": "4 Cu at 2.45 Å, 4 Ga at 2.87 Å and 4 Y at 3.24 Å [distorted cuboctahedron]", "Ga3": "3 Cu (1 at 2.36 and 2 at 2.61 Å), 2 Mg at 2.61 Å and 4 Y at 3.11 Å"}, "shortest_distances_of_other_pairs_Å": {"Cu–Cu": 3.98}, "lowest_mixture_of_other_formulas": [{"formula": "YGa2", "space_group": "P6/mmm", "share_of_atoms": 0.4, "formation_energy_eV_per_atom": -0.773, "structure_is_from": "the Materials Project"}, {"formula": "Mg2Cu3Ga", "space_group": "P6_3/mmc", "share_of_atoms": 0.3, "formation_energy_eV_per_atom": -0.238, "structure_is_from": "Alexandria"}, {"formula": "Y2Cu7Ga3", "space_group": "P2/m", "share_of_atoms": 0.2, "formation_energy_eV_per_atom": -0.37, "structure_is_by_analogy": true}, {"formula": "YCuGa", "space_group": "Pnma", "share_of_atoms": 0.1, "formation_energy_eV_per_atom": -0.58, "structure_is_from": "Alexandria"}], "energy_above_that_mixture_meV_per_atom": 49}, "notes_on_the_results": {"notes": ["No lower state came from starting with parallel or opposed spins."]}, "run_times": {"relaxation_and_ground_state": ["The learned potential PET-MAD, first guess at the structure, which DFT may not use (10 atoms): 11 s on 4 vCPUs (Intel Xeon).", "r²SCAN single point, 8 runs (10 atoms): from 11 s (196 k-points, light settings) to 27 s (196 k-points, spin-polarised, light settings) on 4 vCPUs (AMD EPYC), summing to 2.2 min.", "r²SCAN single point, 4 runs (20 atoms, spin-polarised, light settings): from 18 s (98 k-points) to 30 s (108 k-points) on 16 vCPUs (AMD EPYC), summing to 90 s.", "r²SCAN relaxation, 2 runs (10 atoms): 10 s (256 k-points, 5 steps) and 19 s (486 k-points, 6 steps) on 16 vCPUs (AMD EPYC).", "r²SCAN single point with band energies (10 atoms, 256 k-points, bands at 126 k-points): 12 s on 16 vCPUs (AMD EPYC).", "Together these used 45 vCPU-minutes."]}}